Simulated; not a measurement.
{"material": "amorphous GaTbO₃ on monolayer WSe₂", "family": "amorphous insulators on monolayer channels", "design": {"channel": "WSe2", "host": "Ga", "guest": "Tb", "share": 0.5, "nitrogen": 0}, "what": "one periodic stack of amorphous GaTbO₃ and monolayer WSe₂, with two interfaces", "formula": "Ga26Tb26W12H8O82Se24", "method": "A stack is periodic, with one perfect trigonal prismatic sheet of 12 formula units between the two faces of a film of the insulator. The film was melted and quenched alone by the learned potential PET-MAD, with every mass set to 25 u, and four hydrogens on each face, which extra anions balance (two H₂O in an oxide). Restraints kept it within 21 Å, the anions apart, and each hydrogen on an anion near its face. That potential, with D3's dispersion, laid the sheet on the film and set the stack's height. Then r²SCAN+rVV10 relaxed its atoms for up to about eight steps at Γ, and r²SCAN at one other k-point lined up the sheet and the film's middle by the potentials at their atoms. The insulator's edges are medians over 6 cells of the glass alone, which PET-MAD quenched and r²SCAN relaxed. They are from PBE0 with 1/ε∞ of exact exchange, in one snapshot of PET-MAD's zero-point and 300 K vibrations. The sheet is cut from the 2H crystal, as r²SCAN+rVV10 relaxes that. Its edges are the free sheet's in HSE06, each moved as spin–orbit coupling moves r²SCAN's. The code is our DFT code, but for the crystal, the spin–orbit shifts and the glass's ε∞, which are VASP's.", "check_against_measurements": {"summary": "This method failed its check, against 20 barriers for holes by photoemission on MoS₂ and WS₂ of one or more layers. A change of insulator was 1.31 eV off (root mean square), where 0.5 was allowed and predicting no change gives 1.28. The values were 1.0 eV off, and the worst, one each of TiO₂ and ZnO, 2.5 eV. Three changes of channel on silica were 0.95 eV off, against 0.57. Six conduction edges by internal photoemission were from 0.4 eV too low to 1.4 eV too high. These figures are from before hydrogen was tethered to the anions in the melt. The channel's gap, which the barrier for electrons subtracts, is unchecked, as are the density, the permittivity and the bonds.", "properties": {}}, "known_limit": "Where our DFT code holds a lanthanide's 4f shell in the core, it uses pslibrary's PAW files with an added f projector. That projector was set by agreement with VASP, so a repeat in VASP isn't wholly independent.", "caveats": ["The barriers rest on the dipoles of the film's faces, which the potential and the assumed amount of hydrogen set, and the standard errors leave that out. The potential feels no long-range field, and nothing keeps a film unpolarised. So a stack's barriers are for the film's middle, between faces whose own can differ by 2 eV. An insulator that is grown on a sheet may meet it quite differently, and its screening of the sheet's gap isn't included.", "A stack has a gap if r²SCAN gives it over 0.3 eV at its one k-point. The others are averaged in, and the mean is unsound if they are the majority.", "The learned potential treated Tb as Y. DFT has Tb with its 4f shell in the core, so the edges leave out any 4f levels.", "By our own rule, a cell is partly crystallised if its cations' strongest Bragg peak is over half a perfect crystal's. Glassy ones have 0.15 to 0.4 of it, and some lie between.", "The hybrid's gaps of these glasses can miss those of real films by about 2 eV either way. Silica's is 9.9 eV against a measured 8.9 (Afanas'ev and Stesmans, 2000).", "The quick quench leaves defects in some films, such as molecules of water, or silicon with under four anions."], "this_stack": {"electron_barrier_ev": 2.087, "hole_barrier_ev": 1.345, "r2scan_gap_at_one_k_point_ev": 1.833}, "mean_of_all_stacks": {"electron_barrier_ev": 1.194, "hole_barrier_ev": 2.238, "percent_with_a_gap": 100.0}, "partly_crystallised": false, "strongest_bragg_peak_of_the_cations": 0.275, "closest_pair_across_without_hydrogen": {"atoms": "Se–O", "angstrom": 3.28}, "hydrogens_on_no_anion": 0, "oxygens_with_two_or_more_hydrogens": 0, "quench_ps": 15.0, "structure_from_learned_potential": {"lattice_angstrom": [[11.424, 0.0, 0.0], [-5.712, 9.894, 0.0], [0.0, 0.0, 26.32]], "sites_fractional": [["W", 0.1436, 0.6614, 0.0541], ["Se", 0.8088, 0.3266, 0.9899], ["Se", 0.8092, 0.328, 0.1163], ["W", 0.3093, 0.9942, 0.0537], ["Se", 0.9775, 0.6629, 0.9913], ["Se", 0.9749, 0.6605, 0.1166], ["W", 0.1417, 0.1604, 0.053], ["Se", 0.8101, 0.8289, 0.9894], ["Se", 0.8078, 0.8271, 0.1166], ["W", 0.3097, 0.4946, 0.0529], ["Se", 0.9756, 0.1607, 0.9899], ["Se", 0.976, 0.1613, 0.1166], ["W", 0.4762, 0.828, 0.0537], ["Se", 0.1427, 0.495, 0.9904], ["Se", 0.1432, 0.4939, 0.1166], ["W", 0.4748, 0.3261, 0.0521], ["Se", 0.1426, 0.9938, 0.9902], ["Se", 0.1413, 0.994, 0.1163], ["W", 0.6427, 0.6626, 0.0524], ["Se", 0.3082, 0.327, 0.9893], ["Se", 0.3091, 0.3271, 0.1154], ["W", 0.8092, 0.9943, 0.0534], ["Se", 0.4757, 0.662, 0.9897], ["Se", 0.4761, 0.6608, 0.1163], ["W", 0.6425, 0.1605, 0.0533], ["Se", 0.3094, 0.8276, 0.9907], ["Se", 0.31, 0.8283, 0.1172], ["W", 0.8093, 0.4939, 0.0528], ["Se", 0.4757, 0.159, 0.9897], ["Se", 0.4765, 0.1618, 0.1161], ["W", 0.9747, 0.8283, 0.0535], ["Se", 0.6432, 0.4944, 0.9893], ["Se", 0.6405, 0.4938, 0.114], ["W", 0.976, 0.3274, 0.0531], ["Se", 0.6425, 0.9939, 0.9902], ["Se", 0.6428, 0.9947, 0.1169], ["O", 0.2728, 0.9712, 0.8012], ["O", 0.7184, 0.699, 0.5145], ["O", 0.8884, 0.2422, 0.5453], ["O", 0.4955, 0.9325, 0.3614], ["O", 0.6628, 0.6284, 0.4096], ["Ga", 0.4548, 0.741, 0.6346], ["O", 0.3647, 0.332, 0.7065], ["O", 0.0128, 0.7284, 0.2671], ["O", 0.5358, 0.2465, 0.8289], ["O", 0.8584, 0.918, 0.4297], ["Ga", 0.3432, 0.4429, 0.6618], ["Ga", 0.5901, 0.6522, 0.5706], ["Ga", 0.1069, 0.7561, 0.3263], ["Tb", 0.0753, 0.403, 0.5837], ["Ga", 0.3694, 0.1949, 0.6653], ["Tb", 0.1932, 0.7451, 0.79], ["O", 0.7615, 0.4685, 0.7783], ["Ga", 0.7426, 0.065, 0.5596], ["O", 0.7194, 0.4873, 0.2274], ["Tb", 0.5348, 0.0426, 0.6848], ["O", 0.4193, 0.873, 0.2454], ["O", 0.181, 0.7637, 0.7092], ["Tb", 0.5399, 0.393, 0.7658], ["O", 0.1359, 0.1439, 0.4227], ["O", 0.0074, 0.484, 0.6488], ["O", 0.8165, 0.9721, 0.5288], ["Tb", 0.0815, 0.6581, 0.4645], ["Ga", 0.6223, 0.4053, 0.6078], ["Ga", 0.8304, 0.6386, 0.2658], ["O", 0.006, 0.9224, 0.7559], ["Tb", 0.9932, 0.1422, 0.3593], ["Tb", 0.187, 0.4327, 0.7788], ["Tb", 0.066, 0.9216, 0.4177], ["O", 0.2567, 0.5045, 0.7039], ["O", 0.832, 0.8064, 0.2558], ["O", 0.7514, 0.2273, 0.708], ["O", 0.5753, 0.6836, 0.3163], ["O", 0.7792, 0.0248, 0.3344], ["O", 0.5435, 0.7819, 0.4717], ["Tb", 0.0503, 0.845, 0.6778], ["Ga", 0.74, 0.1403, 0.7726], ["O", 0.1795, 0.084, 0.6747], ["Tb", 0.6593, 0.1351, 0.3411], ["Ga", 0.8334, 0.139, 0.6718], ["O", 0.3777, 0.6136, 0.3841], ["O", 0.4328, 0.3023, 0.6045], ["Tb", 0.8614, 0.4591, 0.7098], ["O", 0.9971, 0.2099, 0.6443], ["O", 0.9876, 0.939, 0.3409], ["Ga", 0.6861, 0.6077, 0.6776], ["Ga", 0.3182, 0.3301, 0.5462], ["O", 0.811, 0.2422, 0.8255], ["O", 0.3918, 0.3515, 0.2376], ["Ga", 0.2003, 0.7425, 0.579], ["O", 0.9012, 0.2059, 0.4357], ["O", 0.0577, 0.1825, 0.7804], ["O", 0.397, 0.3762, 0.3384], ["Ga", 0.0551, 0.0909, 0.6258], ["O", 0.0887, 0.0802, 0.5584], ["O", 0.276, 0.5229, 0.288], ["Tb", 0.4381, 0.117, 0.5548], ["O", 0.5426, 0.7897, 0.5733], ["O", 0.542, 0.1587, 0.2786], ["O", 0.8192, 0.3398, 0.3628], ["O", 0.2715, 0.6685, 0.6263], ["Ga", 0.3474, 0.8787, 0.3993], ["Tb", 0.9405, 0.8427, 0.5561], ["O", 0.6019, 0.0585, 0.5166], ["O", 0.011, 0.7111, 0.387], ["Tb", 0.3246, 0.5618, 0.4661], ["O", 0.5028, 0.6029, 0.6427], ["Ga", 0.2053, 0.5297, 0.3547], ["O", 0.6568, 0.295, 0.5704], ["O", 0.7594, 0.8604, 0.8037], ["O", 0.4404, 0.1639, 0.7311], ["O", 0.6476, 0.4209, 0.6787], ["Ga", 0.5912, 0.5313, 0.4742], ["Ga", 0.2711, 0.3599, 0.2874], ["O", 0.0054, 0.7146, 0.825], ["O", 0.8621, 0.6659, 0.7034], ["O", 0.0666, 0.3551, 0.3496], ["O", 0.2923, 0.9992, 0.4168], ["O", 0.5537, 0.0081, 0.7746], ["O", 0.2429, 0.3657, 0.6057], ["O", 0.3553, 0.8892, 0.5535], ["O", 0.6612, 0.5448, 0.8444], ["O", 0.0623, 0.5199, 0.7552], ["O", 0.8977, 0.4614, 0.4544], ["Tb", 0.0849, 0.9771, 0.268], ["O", 0.3389, 0.6597, 0.7976], ["O", 0.185, 0.3607, 0.5115], ["Tb", 0.7516, 0.381, 0.8519], ["Tb", 0.3729, 0.2326, 0.4199], ["Ga", 0.9623, 0.3705, 0.405], ["O", 0.4665, 0.5106, 0.531], ["O", 0.924, 0.9099, 0.6352], ["Tb", 0.4296, 0.7517, 0.3037], ["O", 0.234, 0.7116, 0.3456], ["Ga", 0.4689, 0.8662, 0.5089], ["Tb", 0.7594, 0.4811, 0.3954], ["O", 0.6145, 0.623, 0.74], ["Ga", 0.7243, 0.8436, 0.4768], ["Ga", 0.3818, 0.0009, 0.2633], ["O", 0.2845, 0.0617, 0.2215], ["O", 0.2313, 0.9389, 0.3093], ["Tb", 0.5492, 0.7769, 0.7657], ["Ga", 0.4955, 0.5507, 0.3702], ["O", 0.3335, 0.3401, 0.8058], ["O", 0.501, 0.836, 0.6932], ["Tb", 0.7528, 0.295, 0.4984], ["O", 0.1361, 0.5151, 0.4246], ["Tb", 0.8259, 0.7041, 0.7881], ["O", 0.4039, 0.067, 0.6351], ["O", 0.0779, 0.7896, 0.6003], ["O", 0.7068, 0.5993, 0.6053], ["Ga", 0.9088, 0.0079, 0.7742], ["Tb", 0.2062, 0.1177, 0.7622], ["Ga", 0.4519, 0.0873, 0.796], ["O", 0.5621, 0.2834, 0.3728], ["O", 0.6426, 0.4029, 0.471], ["O", 0.6923, 0.0562, 0.6264], ["O", 0.7925, 0.0357, 0.7317], ["Ga", 0.1613, 0.597, 0.6869], ["O", 0.3186, 0.7795, 0.4588], ["O", 0.9505, 0.5136, 0.884], ["O", 0.3558, 0.2157, 0.5069], ["Tb", 0.7646, 0.8258, 0.351], ["O", 0.0302, 0.8112, 0.4893], ["O", 0.1312, 0.1847, 0.288], ["O", 0.7329, 0.549, 0.3209], ["O", 0.1346, 0.5928, 0.5366], ["Tb", 0.5554, 0.3544, 0.293], ["Tb", 0.0166, 0.1588, 0.4897], ["O", 0.4244, 0.4471, 0.4368], ["H", 0.4098, 0.4073, 0.208], ["H", 0.7271, 0.4855, 0.1911], ["H", 0.3299, 0.1584, 0.2155], ["H", 0.7544, 0.7983, 0.2381], ["H", 0.345, 0.3318, 0.8417], ["H", 0.9879, 0.5569, 0.9159], ["H", 0.621, 0.5707, 0.8711], ["H", 0.9802, 0.6383, 0.8497]]}, "structure_after_r2scan": {"lattice_angstrom": [[11.424, 0.0, 0.0], [-5.712, 9.894, 0.0], [0.0, 0.0, 26.32]], "sites_fractional": [["W", 0.0945, 0.7004, 0.0479], ["Se", 0.762, 0.3664, 0.9836], ["Se", 0.761, 0.3655, 0.11], ["W", 0.2614, 0.0328, 0.0478], ["Se", 0.9283, 0.7004, 0.9839], ["Se", 0.9271, 0.6992, 0.1113], ["W", 0.0938, 0.1993, 0.0477], ["Se", 0.7612, 0.8668, 0.984], ["Se", 0.7607, 0.8665, 0.1112], ["W", 0.2619, 0.5336, 0.0479], ["Se", 0.9278, 0.1992, 0.9839], ["Se", 0.9275, 0.1996, 0.1112], ["W", 0.4274, 0.8664, 0.0479], ["Se", 0.0954, 0.5341, 0.9849], ["Se", 0.0945, 0.533, 0.1113], ["W", 0.4273, 0.3656, 0.047], ["Se", 0.0944, 0.0327, 0.9844], ["Se", 0.094, 0.0325, 0.1112], ["W", 0.5941, 0.7004, 0.0475], ["Se", 0.2601, 0.3661, 0.9841], ["Se", 0.2612, 0.366, 0.111], ["W", 0.761, 0.0333, 0.0476], ["Se", 0.4274, 0.7, 0.9841], ["Se", 0.4281, 0.7003, 0.1116], ["W", 0.5936, 0.1988, 0.0469], ["Se", 0.261, 0.8663, 0.9842], ["Se", 0.2613, 0.8664, 0.1117], ["W", 0.7613, 0.5336, 0.0471], ["Se", 0.4267, 0.1986, 0.9835], ["Se", 0.4287, 0.2002, 0.1107], ["W", 0.9272, 0.8658, 0.0476], ["Se", 0.5942, 0.5336, 0.9839], ["Se", 0.5935, 0.5329, 0.1104], ["W", 0.9287, 0.3659, 0.0474], ["Se", 0.5939, 0.0318, 0.9838], ["Se", 0.594, 0.0334, 0.1112], ["O", 0.2998, 0.9564, 0.8113], ["O", 0.7314, 0.6871, 0.5142], ["O", 0.8965, 0.2325, 0.5476], ["O", 0.5036, 0.9254, 0.359], ["O", 0.6706, 0.6227, 0.4095], ["Ga", 0.4707, 0.7184, 0.6414], ["O", 0.3734, 0.3105, 0.7135], ["O", 0.0135, 0.7197, 0.2659], ["O", 0.6037, 0.2376, 0.8281], ["O", 0.8664, 0.9159, 0.4315], ["Ga", 0.3409, 0.4199, 0.6718], ["Ga", 0.6071, 0.6401, 0.5704], ["Ga", 0.1098, 0.7484, 0.3247], ["Tb", 0.0894, 0.3928, 0.5859], ["Ga", 0.3835, 0.1811, 0.6703], ["Tb", 0.1919, 0.7173, 0.8], ["O", 0.7828, 0.4676, 0.7748], ["Ga", 0.7519, 0.0555, 0.5605], ["O", 0.7093, 0.4945, 0.2215], ["Tb", 0.5467, 0.0241, 0.6891], ["O", 0.4187, 0.8639, 0.2421], ["O", 0.194, 0.7556, 0.7171], ["Tb", 0.5556, 0.3727, 0.7717], ["O", 0.1465, 0.1406, 0.4231], ["O", 0.0255, 0.4864, 0.6473], ["O", 0.8265, 0.9616, 0.5309], ["Tb", 0.0942, 0.6575, 0.4676], ["Ga", 0.6249, 0.3928, 0.6085], ["Ga", 0.8308, 0.6324, 0.2637], ["O", 0.0217, 0.9003, 0.7609], ["Tb", 0.0026, 0.1407, 0.3603], ["Tb", 0.1397, 0.3969, 0.789], ["Tb", 0.0778, 0.918, 0.417], ["O", 0.2434, 0.4726, 0.7115], ["O", 0.8367, 0.803, 0.2559], ["O", 0.7621, 0.2142, 0.7065], ["O", 0.5847, 0.6788, 0.3153], ["O", 0.7876, 0.024, 0.3352], ["O", 0.5508, 0.7697, 0.4777], ["Tb", 0.0615, 0.8304, 0.6806], ["Ga", 0.7689, 0.138, 0.7719], ["O", 0.1924, 0.0705, 0.6783], ["Tb", 0.6622, 0.1317, 0.3389], ["Ga", 0.8441, 0.124, 0.6709], ["O", 0.3892, 0.6134, 0.3855], ["O", 0.437, 0.2823, 0.607], ["Tb", 0.8656, 0.4467, 0.7033], ["O", 0.0091, 0.2009, 0.6445], ["O", 0.993, 0.9348, 0.3413], ["Ga", 0.6809, 0.5882, 0.6816], ["Ga", 0.3285, 0.3187, 0.5501], ["O", 0.8937, 0.2733, 0.8096], ["O", 0.387, 0.3431, 0.235], ["Ga", 0.2175, 0.7305, 0.5832], ["O", 0.9106, 0.2063, 0.4405], ["O", 0.0728, 0.1594, 0.7874], ["O", 0.4034, 0.3739, 0.3377], ["Ga", 0.0717, 0.0832, 0.6292], ["O", 0.1007, 0.0724, 0.5613], ["O", 0.2831, 0.5203, 0.2888], ["Tb", 0.4487, 0.1075, 0.5573], ["O", 0.5651, 0.7718, 0.5824], ["O", 0.5414, 0.1495, 0.2751], ["O", 0.8269, 0.3291, 0.3665], ["O", 0.289, 0.6617, 0.6328], ["Ga", 0.3519, 0.8706, 0.3949], ["Tb", 0.9537, 0.836, 0.5589], ["O", 0.6119, 0.0497, 0.5156], ["O", 0.0188, 0.7048, 0.3865], ["Tb", 0.3331, 0.5552, 0.4692], ["O", 0.5067, 0.5761, 0.6541], ["Ga", 0.2166, 0.529, 0.3566], ["O", 0.6671, 0.2902, 0.569], ["O", 0.7727, 0.8485, 0.8054], ["O", 0.454, 0.1438, 0.7373], ["O", 0.6467, 0.4026, 0.6801], ["Ga", 0.598, 0.5195, 0.4733], ["Ga", 0.2742, 0.3556, 0.2873], ["O", 0.9908, 0.681, 0.8416], ["O", 0.8638, 0.6554, 0.7025], ["O", 0.0775, 0.3552, 0.3514], ["O", 0.3029, 0.9945, 0.4143], ["O", 0.5874, 0.0019, 0.7797], ["O", 0.2574, 0.358, 0.6106], ["O", 0.368, 0.8778, 0.5546], ["O", 0.6895, 0.5221, 0.8498], ["O", 0.0556, 0.5112, 0.7534], ["O", 0.9079, 0.4632, 0.4564], ["Tb", 0.0836, 0.97, 0.2669], ["O", 0.3448, 0.6524, 0.8004], ["O", 0.1969, 0.3508, 0.5147], ["Tb", 0.8174, 0.3994, 0.8439], ["Tb", 0.3869, 0.2289, 0.4216], ["Ga", 0.974, 0.3689, 0.4077], ["O", 0.4802, 0.4956, 0.5333], ["O", 0.939, 0.9034, 0.6386], ["Tb", 0.4372, 0.746, 0.3013], ["O", 0.2417, 0.7091, 0.3454], ["Ga", 0.474, 0.8643, 0.5045], ["Tb", 0.7686, 0.4754, 0.394], ["O", 0.621, 0.6014, 0.7481], ["Ga", 0.734, 0.8332, 0.479], ["Ga", 0.3805, 0.9916, 0.2599], ["O", 0.2813, 0.0496, 0.2173], ["O", 0.2327, 0.9314, 0.3073], ["Tb", 0.5544, 0.7566, 0.7719], ["Ga", 0.5036, 0.5476, 0.3696], ["O", 0.3557, 0.2928, 0.8162], ["O", 0.5194, 0.8204, 0.6987], ["Tb", 0.7645, 0.2842, 0.4967], ["O", 0.147, 0.513, 0.4267], ["Tb", 0.8343, 0.6898, 0.7891], ["O", 0.4213, 0.0578, 0.6387], ["O", 0.0928, 0.7787, 0.6014], ["O", 0.713, 0.5856, 0.6079], ["Ga", 0.9243, 0.9906, 0.7753], ["Tb", 0.2259, 0.0991, 0.7684], ["Ga", 0.4792, 0.0738, 0.8024], ["O", 0.5695, 0.2761, 0.369], ["O", 0.6405, 0.3843, 0.4665], ["O", 0.6997, 0.044, 0.6269], ["O", 0.8199, 0.0313, 0.7318], ["Ga", 0.1717, 0.5875, 0.6926], ["O", 0.3306, 0.779, 0.4562], ["O", 0.0879, 0.5053, 0.8559], ["O", 0.3642, 0.2052, 0.5087], ["Tb", 0.7716, 0.8264, 0.3529], ["O", 0.0438, 0.8131, 0.49], ["O", 0.1359, 0.1797, 0.2885], ["O", 0.7375, 0.5346, 0.318], ["O", 0.1605, 0.5884, 0.5371], ["Tb", 0.5546, 0.3464, 0.2908], ["Tb", 0.027, 0.1484, 0.4914], ["O", 0.4312, 0.4426, 0.4372], ["H", 0.4206, 0.4124, 0.2093], ["H", 0.7357, 0.4824, 0.1881], ["H", 0.3272, 0.1471, 0.2126], ["H", 0.7546, 0.7948, 0.2425], ["H", 0.3517, 0.2887, 0.8528], ["H", 0.1277, 0.5227, 0.8893], ["H", 0.6479, 0.5384, 0.8787], ["H", 0.9996, 0.667, 0.8789]]}, "definitions": "The barrier for holes is the channel's valence edge less the insulator's, and that for electrons is the insulator's conduction edge less the channel's. By our own rule, the glass's valence edge passes over one filled level for every 20 anions, which in oxides usually puts it 0.2 to 0.7 eV under the highest, and with nitrogen can put it further. Its conduction edge passes over up to as many empty levels that are spread over fewer than ten atoms.", "run_times": ["r²SCAN and HSE06 on the channel in our DFT code, 2 runs (3 to 12 atoms): 24 to 45 s each on 16 vCPUs (AMD EPYC, Intel Xeon).", "melt, quench and vibrations of the glass with PET-MAD, 6 runs (110 atoms): 2,431 to 2,535 s each on 4 vCPUs (AMD EPYC).", "r²SCAN relaxation of the glass in our DFT code, 6 runs (110 atoms): 120 to 667 s each on 16 vCPUs (AMD EPYC).", "levels of the glass in our DFT code, once with HSE06 and twice with dielectric-dependent PBE0, 6 runs (110 atoms): 600 to 714 s each on 16 vCPUs (AMD EPYC, Intel Xeon).", "melt and quench of the film with PET-MAD, 16 runs (142 atoms): 2,154 to 3,027 s each on 4 vCPUs (AMD EPYC).", "relaxation of the sheet on the film with PET-MAD and D3, 16 runs (178 atoms): 396 to 761 s each on 4 vCPUs (AMD EPYC).", "r²SCAN+rVV10 relaxation of the stack in our DFT code, 15 runs (178 atoms): 100 to 294 s each on 16 vCPUs (AMD EPYC, Intel Xeon).", "r²SCAN+rVV10 relaxation of the stack in our DFT code, with no result as it stopped with an error, 2 runs: 269 to 291 s each on 16 vCPUs (AMD EPYC)."]}